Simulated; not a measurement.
{"formula": "Cs2NaYCl6", "space_group": "Fm-3m", "property": "Seebeck coefficient against doping and temperature", "of": {"carriers": "holes"}, "method": {"name": "Boltzmann equation at a constant relaxation time, on HSE06's bands with spin–orbit coupling, as our own script fitted them to its levels and r²SCAN's", "program": "The DFT code and BoltzTraP2 26.3.1", "known_error": "In our only tests with gaps over 1 eV in r²SCAN, on three oxides and TiCoSb, whose gaps reach 2.2 eV, it fell short of all 14 measured coefficients, typically by a third."}, "notes": ["BoltzTraP2 interpolated the bands from 29 k-points that symmetry leaves distinct, and misses further points near the edges by about 1 meV.", "Each mass is that of one parabolic band with as many holes and the same conductivity or Seebeck coefficient.", "While one sign of carrier conducts, the coefficient depends on how the relaxation time changes with energy, and not on its length. The second set of values has scattering in proportion to the density of states, which in doped crystals missed measurements by more, nearly always falling short, and sometimes had the wrong sign.", "Doping only moves the Fermi level in the static crystal's bands, which is crude at 10²¹ per cm³. Phonon drag and polarons are left out, and whether the crystal can be so doped or so heated isn't calculated.", "The remaining notes are on the crystal's structure and ground state.", "The gap of a halide in r²SCAN+rVV10 is typically 25 to 35% too narrow, by our tests."], "caution": "Some of these results are doubtful; see the notes after them.", "structure": {"cell": {"a": 10.64}, "sites": [["Cs", "8c", 0.25, 0.25, 0.25], ["Na", "4a", 0, 0, 0], ["Y", "4b", 0.5, 0.5, 0.5], ["Cl", "24e", 0.254, 0, 0]], "relaxed_in": "r²SCAN+rVV10", "starting_structure": "a measured one from the Crystallography Open Database"}, "values": {"net_doping_per_cm3": [1e+18, 1e+19, 1e+20, 1e+21], "seebeck_coefficient_microvolt_per_K": {"300 K": [731, 533, 336, 145], "600 K": [790, 592, 394, 196], "900 K": [827, 629, 430, 233]}, "seebeck_coefficient_with_scattering_by_density_of_states_microvolt_per_K": {"300 K": [674, 476, 286, 125], "600 K": [758, 560, 362, 168], "900 K": [794, 596, 397, 200]}, "conductivity_over_relaxation_time_1e18_per_ohm_m_s": {"300 K": [0.012, 0.12, 1.2, 12], "600 K": [0.01, 0.1, 1.0, 9.8], "900 K": [0.0084, 0.084, 0.84, 8.0]}, "fermi_level_below_the_valence_band_top_eV": {"300 K": [-0.15, -0.09, -0.03, 0.05], "600 K": [-0.36, -0.24, -0.12, 0.01], "900 K": [-0.59, -0.41, -0.23, -0.04]}, "conductivity_mass_in_electron_masses": {"300 K": [2.3, 2.3, 2.3, 2.4], "600 K": [2.7, 2.7, 2.7, 2.9], "900 K": [3.3, 3.3, 3.4, 3.5]}, "seebeck_mass_in_electron_masses": {"300 K": [6.3, 6.3, 6.3, 5.8], "600 K": [5.0, 5.0, 5.0, 4.6], "900 K": [4.4, 4.4, 4.4, 4.2]}, "highest_power_factor_over_relaxation_time_1e10_W_per_m_K2_s": {"300 K": 25, "600 K": 38, "900 K": 43}, "doping_at_that_power_factor_per_cm3": {"300 K": 8e+20, "600 K": 1e+21, "900 K": 1e+21}, "seebeck_coefficient_at_that_power_factor_microvolt_per_K": {"300 K": 167, "600 K": 196, "900 K": 233}, "gap_of_these_bands_eV": 6.48}, "ground_state": {"method": "r²SCAN+rVV10", "program": "dft", "energy_above_hull_meV_per_atom": 0, "magnetic_order": "none"}, "notes_on_the_results": {"notes": ["The bands are r²SCAN's, corrected by a fit to HSE06's own levels at 30 k-points. Near the edges the fit misses a point that is left out of it by about 2 meV, on average.", "The bands have a gap of 6.48 eV, against a gap of 5.58 eV in r²SCAN with spin–orbit coupling.", "Within 0.3 eV of their top, the valence bands have maxima at Γ (one valley, shared by 2 bands), at Γ (one valley, 0.07 eV lower) and at Γ (one valley, shared by 2 bands, 0.18 eV lower).", "The highest power factor is sought among the dopings of 10¹⁷ to 10²¹ per cm³ that give the coefficient the carriers' own sign, and leave the Fermi level within 0.5 eV of the gap. At 600 and 900 K it is still rising at one of those limits."]}, "run_times": {"this_property": ["r²SCAN single point, 2 runs (10 atoms): 5 s (3×3×3 k-mesh) and 6 s (5×5×5 k-mesh) on 4 vCPUs.", "r²SCAN single point with band energies, 2 runs (10 atoms, 3×3×3 k-mesh): 6 s (bands at 2 k-points) and 7 s (bands at 20 k-points) on 4 vCPUs (AMD EPYC).", "r²SCAN+SOC single point with band energies, 2 runs (10 atoms, 3×3×3 k-mesh): 5 s (bands at 10 k-points) and 14 s (bands at 39 k-points) on 16 vCPUs (Intel Xeon).", "r²SCAN+SOC single point with band energies (10 atoms, 3×3×3 k-mesh, bands at 3 k-points): 13 s on 4 vCPUs (Intel Xeon).", "Gaussian-process model of a hybrid's correction to the bands, 3 runs: 1 to 2 s each on 4 vCPUs (Intel Xeon), summing to 4 s.", "HSE06+SOC single point with band energies, 2 runs (10 atoms, 16 k-points, light settings): 29 s (bands at 3 k-points) and 84 s (bands at 24 k-points) on 16 vCPUs (Intel Xeon).", "BoltzTraP2, band interpolation and Boltzmann transport (10 atoms, 15 bands, 29 irreducible k-points): 5 s on 4 vCPUs (Intel Xeon).", "BoltzTraP2, band interpolation and search for valleys (10 atoms, 15 bands, 29 irreducible k-points): 2 s on 4 vCPUs (Intel Xeon).", "Together these used 38 vCPU-minutes."]}}